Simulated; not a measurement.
{"formula": "Ba4Ru3O10", "space_group": "Cmce", "property": "the thermal expansion, the Grüneisen parameter, and the volume and bulk modulus when warm", "method": {"name": "quasi-harmonic phonons, starting from the crystal as relaxed in r²SCAN", "program": "The DFT code; the learned potential PET-OMat", "settings": {"functional": "PBEsol", "axes": false}, "run_in": "PBEsol", "in_general": "Phonons at a few wavevectors are calculated with the crystal pulled and pushed, after relaxing it in the chosen functional. Grüneisen's relation gives the expansion, at the volume of 0 K. Further anharmonicity and magnetic disorder are left out. For 50 simple crystals at 300 K, PBEsol and r²SCAN were typically 5–10% off measurement, and one time in ten a quarter off (Adachi, 2009; Corruccini and Gniewek, 1961; others). The DFT code gives the forces and stresses. Our own scripts take the compliance and the phonons by finite differences, and sum over the modes. Learned potentials, on structures that they relaxed, usually guide the choice of wavevectors and swelling."}, "values": {"mean_linear_thermal_expansion_at_300_K_by_PBEsol_in_10⁻⁶/K": null, "mean_linear_thermal_expansion_from_300_to_1000_K_by_PBEsol_in_10⁻⁶/K": null, "mean_Grüneisen_parameter_at_300_K_by_PBEsol": null, "thermal_pressure_coefficient_at_300_K_by_PBEsol_in_MPa/K": null, "Reuss_bulk_modulus_at_300_K_by_PBEsol_in_GPa": null, "heat_capacity_at_constant_pressure_at_300_K_by_PBEsol_in_J/(K·mol_of_atoms)": null, "volume_at_300_K_with_vibrations_by_PBEsol_in_Å³_per_atom": null, "mean_linear_thermal_expansion_at_300_K_in_the_full_quasi-harmonic_approximation_by_PBEsol_in_10⁻⁶/K": null, "share_of_the_positive_part_of_the_expansion_at_300_K_that_modes_with_a_negative_Grüneisen_parameter_cancel_by_PBEsol_in_%": null}, "structure": {"cell": {"a": 5.78, "b": 13.27, "c": 13.106}, "sites": [["Ba", "8f", 0, 0.0352, 0.3619], ["Ba", "8f", 0, 0.2385, 0.1112], ["Ru", "4a", 0, 0, 0], ["Ru", "8f", 0, 0.124, 0.8509], ["O", "8e", 0.25, 0.3777, 0.25], ["O", "8f", 0, 0.0338, 0.1533], ["O", "8f", 0, 0.2319, 0.3535], ["O", "16g", 0.2295, 0.1115, 0.9638]], "relaxed_in": "r²SCAN", "starting_structure": "a calculated one from the Materials Project"}, "notes_on_the_results": {"notes": ["Thermal expansion, quasi-harmonic to first order, in the DFT code with PBEsol, after relaxing the crystal again in that method, to 14.34 Å³ per atom. There it has lost its gap, so it is in another electronic state. Its largest moment there is 0.66 μB, where r²SCAN gave 1.08. The expansion isn't settled, since in at least one of its runs a moment ended 0.3 μB from its value in the relaxed crystal, because either the moments are delicate or that run settled in another magnetic state."]}, "run_times": {"this_calculation": ["PBEsol single point (34 atoms, 24 k-points, spin-polarised): 44 s on 4 vCPUs (AMD EPYC).", "PBEsol single point, 36 runs (34 atoms, spin-polarised): from 36 s to 2.6 min (both of those: 80 k-points) on 16 vCPUs, summing to 37 min.", "PBEsol relaxation, 2 runs (34 atoms, spin-polarised): 38 s (80 k-points, 2 steps) and 46 s (48 k-points, 8 steps) on 16 vCPUs (AMD EPYC).", "The learned potential PET-OMat, relaxation, and quasi-harmonic phonons in supercells (34-atom unit cell): 2.6 min on 16 vCPUs (AMD EPYC).", "Together these used 11 vCPU-hours."]}}